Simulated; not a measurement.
{"formula": "Ba6As3O2", "space_group": "I4/mmm", "property": "magnetic ground state among collinear orders", "method": {"name": "r²SCAN+rVV10", "program": "dft", "known_error": "On metals with no moment on V to Ni or in an f shell in our tests, it told rightly whether a magnet has a net moment or is an antiferromagnet in 4 of 7, gave moments to 7 of 18 that have no magnetic order, and made weak magnets' moments several times too large. Its competing phases and elements may have used any of our builds. Put on one zero, their energies agreed within 0.13 meV per atom in nine of ten, but about one magnetic run in fifty ended in another state."}, "values": {"magnetic_order": "none", "kind_of_order_is_decided_in_this_method": true, "net_moment_μB_per_formula_unit": 0.0}, "structure": {"cell": {"a": 5.171, "c": 26.309}, "sites": [["Ba", "4e", 0, 0, 0.3008], ["Ba", "8g", 0, 0.5, 0.0835], ["As", "2a", 0, 0, 0], ["As", "4e", 0, 0, 0.1718], ["O", "4e", 0, 0, 0.3956]], "relaxed_in": "r²SCAN+rVV10", "starting_structure": "a calculated one from the Alexandria database"}, "ground_state": {"method": "r²SCAN+rVV10", "program": "dft", "energy_above_hull_meV_per_atom": 59}, "notes_on_the_results": {"notes": ["No lower state came from starting with parallel or opposed spins."]}}